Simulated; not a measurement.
{"formula": "Cu2ZnSiSe4", "space_group": "I-4", "property": "Seebeck coefficient against doping and temperature", "of": {"carriers": "holes"}, "method": {"name": "Boltzmann equation at a constant relaxation time, on HSE06's bands with spin–orbit coupling, as our own script fitted them to its levels and r²SCAN's", "program": "The DFT code and BoltzTraP2 26.3.1", "known_error": "In our only tests with gaps over 1 eV in r²SCAN, on three oxides and TiCoSb, whose gaps reach 2.2 eV, it fell short of all 14 measured coefficients, typically by a third."}, "notes": ["BoltzTraP2 interpolated the bands from 243 k-points that symmetry leaves distinct, and misses further points near the edges by about 2 meV.", "Each mass is that of one parabolic band with as many holes and the same conductivity or Seebeck coefficient.", "The values without an axis are for grains of all orientations side by side.", "While one sign of carrier conducts, the coefficient depends on how the relaxation time changes with energy, and not on its length. The second set of values has scattering in proportion to the density of states, which in doped crystals missed measurements by more, nearly always falling short, and sometimes had the wrong sign.", "Doping only moves the Fermi level in the static crystal's bands, which is crude at 10²¹ per cm³. Phonon drag and polarons are left out, and whether the crystal can be so doped or so heated isn't calculated.", "The remaining notes are on the crystal's structure and ground state.", "r²SCAN puts Cu's and Ag's filled d levels too high, so such a compound's gap is typically 0.6 to 1.1 eV too narrow, and can close."], "values": {"net_doping_per_cm3": [1e+18, 1e+19, 1e+20, 1e+21], "seebeck_coefficient_microvolt_per_K": {"300 K": [520, 328, 164, 63], "600 K": [649, 452, 264, 116], "900 K": [721, 523, 329, 158]}, "seebeck_coefficient_with_scattering_by_density_of_states_microvolt_per_K": {"300 K": [406, 220, 90, 24], "600 K": [542, 346, 170, 47], "900 K": [618, 420, 230, 77]}, "seebeck_coefficient_by_axis_microvolt_per_K": {"a": {"300 K": [528, 334, 163, 63], "600 K": [649, 452, 263, 117], "900 K": [721, 523, 329, 159]}, "c": {"300 K": [506, 317, 165, 62], "600 K": [648, 452, 265, 116], "900 K": [720, 522, 328, 157]}}, "conductivity_over_relaxation_time_1e18_per_ohm_m_s": {"300 K": [0.036, 0.36, 3.5, 31], "600 K": [0.033, 0.33, 3.3, 29], "900 K": [0.03, 0.3, 2.9, 26]}, "conductivity_over_relaxation_time_by_axis_1e18_per_ohm_m_s": {"a": {"300 K": [0.033, 0.33, 3.3, 29], "600 K": [0.032, 0.31, 3.1, 28], "900 K": [0.028, 0.28, 2.8, 25]}, "c": {"300 K": [0.041, 0.4, 3.7, 34], "600 K": [0.036, 0.36, 3.6, 32], "900 K": [0.033, 0.33, 3.2, 29]}}, "fermi_level_below_the_valence_band_top_eV": {"300 K": [-0.08, -0.02, 0.06, 0.23], "600 K": [-0.23, -0.11, 0.02, 0.21], "900 K": [-0.42, -0.24, -0.06, 0.17]}, "conductivity_mass_in_electron_masses": {"300 K": [0.78, 0.79, 0.81, 0.91], "600 K": [0.85, 0.85, 0.87, 0.96], "900 K": [0.95, 0.95, 0.96, 1.1]}, "seebeck_mass_in_electron_masses": {"300 K": [1.2, 1.3, 1.5, 2.1], "600 K": [1.7, 1.7, 1.8, 2.2], "900 K": [1.9, 1.9, 2.0, 2.2]}, "highest_power_factor_over_relaxation_time_1e10_W_per_m_K2_s": {"300 K": 12, "600 K": 40, "900 K": 66}, "doping_at_that_power_factor_per_cm3": {"300 K": 1e+21, "600 K": 1e+21, "900 K": 1e+21}, "seebeck_coefficient_at_that_power_factor_microvolt_per_K": {"300 K": 63, "600 K": 116, "900 K": 158}, "with_a_coefficient_of_at_least_100_microvolt_per_K": {"highest_power_factor_over_relaxation_time_1e10_W_per_m_K2_s": {"300 K": 11}, "doping_at_that_power_factor_per_cm3": {"300 K": 3e+20}, "seebeck_coefficient_at_that_power_factor_microvolt_per_K": {"300 K": 101}}, "gap_of_these_bands_eV": 1.87}, "structure": {"cell": {"a": 5.56, "c": 10.938}, "sites": [["Cu", "2a", 0, 0, 0], ["Cu", "2c", 0, 0.5, 0.25], ["Zn", "2b", 0, 0, 0.5], ["Si", "2d", 0, 0.5, 0.75], ["Se", "8g", 0.2368, 0.2553, 0.8709]], "relaxed_in": "r²SCAN", "starting_structure": "a calculated one from the Materials Project"}, "ground_state": {"method": "r²SCAN", "program": "dft", "energy_above_hull_meV_per_atom": 0, "magnetic_order": "none"}, "notes_on_the_results": {"notes": ["The bands are r²SCAN's, corrected by a fit to HSE06's own levels at 36 k-points. Near the edges the fit misses a point that is left out of it by about 3 meV, on average.", "The bands have a gap of 1.87 eV, against a gap of 1.09 eV in r²SCAN with spin–orbit coupling.", "Within 0.3 eV of their top, the valence bands have maxima at Γ (one valley), at Γ (one valley, 0.04 eV lower) and at Γ (one valley, 0.26 eV lower).", "The highest power factor is sought among the dopings of 10¹⁷ to 10²¹ per cm³ that give the coefficient the carriers' own sign, and leave the Fermi level within 0.5 eV of the gap. At 300, 600 and 900 K it is still rising at one of those limits. At 300 K its coefficient is under 100 μV/K in size, so the carriers' own conduction of heat would leave a poor thermoelectric."]}, "run_times": {"this_property": ["r²SCAN+SOC single point with band energies, 4 runs (8 atoms, 4×4×4 k-mesh): from 11 s (bands at 15 k-points) to 33 s (bands at 114 k-points) on 16 vCPUs (AMD EPYC), summing to 91 s.", "r²SCAN+SOC single point with band energies, 3 runs (8 atoms, 4×4×4 k-mesh): from 21 s (bands at 6 k-points) to 23 s (bands at 8 k-points) on 4 vCPUs (AMD EPYC), summing to 65 s.", "Gaussian-process model of a hybrid's correction to the bands, 3 runs: 2 s each on 4 vCPUs (AMD EPYC), summing to 6 s.", "HSE06+SOC single point with band energies, 2 runs (8 atoms, 3×3×3 k-mesh, light settings): 80 s (bands at 12 k-points) and 2.2 min (bands at 18 k-points) on 16 vCPUs (AMD EPYC).", "BoltzTraP2, band interpolation and Boltzmann transport (8 atoms, 12 bands, 243 irreducible k-points): 18 s on 4 vCPUs (AMD EPYC).", "BoltzTraP2, band interpolation and search for valleys (8 atoms, 12 bands, 243 irreducible k-points): 17 s on 4 vCPUs (AMD EPYC).", "Together these used 89 vCPU-minutes."]}}